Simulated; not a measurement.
{"formula": "HgFeBr4", "space_group": "P-42c", "property": "relaxed structure and formation energy", "method": {"name": "r²SCAN+U+rVV10 (U = 2.5 eV on Fe)", "program": "dft", "known_error": "On oxides and halides with a U in our tests, it missed measured formation enthalpies by 0.03 eV per atom and volumes by 2% on average. Its competing phases and elements may have used any of our builds. Put on one zero, their energies agreed within 0.13 meV per atom in nine of ten, but about one magnetic run in fifty ended in another state."}, "notes": ["A learned potential took the relaxation's first steps, and DFT finished it. No distortion of lower symmetry was looked for, except any that an order of spins or orbitals brings, so the crystal may be unstable against one.", "The values with spin–orbit coupling rest on a further run, with no atom moved and the spins started along c. All the others leave it out.", "The hull is built from a list of measured and predicted phases of these elements, in the same method. Most of those were relaxed by a learned potential and then loosely by DFT, which in a few left the potential's cell as it was.", "The energies of the metals with a U, and of O₂, F₂ and Cl₂, each have a shift that is fitted to measured formation enthalpies.", "The formation energy is relative to solid Hg, Fe's fitted energy and solid Br₂.", "Our list of phases has no other structure of this formula, so none was compared.", "In our tests on five chlorides and bromides, the gap in r²SCAN with a U was up to 1.5 eV too narrow.", "r²SCAN+U+rVV10 can choose the wrong magnetic order, or give one to a crystal that really has none."], "caution": "Some of these results are doubtful; see the notes after them.", "structure": {"cell": {"a": 5.709, "c": 11.605}, "sites": [["Hg", "2e", 0, 0, 0], ["Fe", "2b", 0.5, 0, 0.25], ["Br", "8n", 0.269, 0.2685, 0.6299]], "relaxed_in": "r²SCAN+U+rVV10 (U = 2.5 eV on Fe)", "before_relaxation": {"source": "a calculated one from the Alexandria database", "space_group": "P-42c", "cell": {"a": 6.25, "c": 11.339}, "sites": [["Hg", "2e", 0, 0, 0], ["Fe", "2b", 0.5, 0, 0.25], ["Br", "8n", 0.2341, 0.2799, 0.6317]]}}, "values": {"formation_energy_eV_per_atom": -0.624, "energy_above_hull_meV_per_atom": 67, "band_gap_eV": 1.67, "gap_is_direct": false, "least_direct_gap_eV": 1.87, "density_g_per_cm3": 5.06, "volume_Å3_per_atom": 31.52, "magnetic_order": "antiferromagnetic", "kind_of_order_is_decided_in_this_method": false, "net_moment_μB_per_formula_unit": 0.0, "formation_energy_with_spin_orbit_eV_per_atom": -0.622, "band_gap_with_spin_orbit_eV": 1.68, "dimensions_of_bonding": 3, "is_polar": false, "nearest_neighbours_Å": {"Fe–Br": 2.46, "Hg–Br": 2.64}, "neighbours": {"Hg": "4 Br at 2.64 Å [HgBr₄ tetrahedron]", "Fe": "4 Br at 2.46 Å [FeBr₄ tetrahedron, angles 103 to 115°]", "Br": "1 Fe at 2.46 Å and 1 Hg at 2.64 Å (Fe–Br–Hg 106°)"}, "lowest_mixture_of_other_formulas": [{"formula": "FeBr2", "space_group": "P-3m1", "share_of_atoms": 0.5, "formation_energy_eV_per_atom": -0.838, "structure_is_from": "the Materials Project"}, {"formula": "HgBr2", "space_group": "Cmc2_1", "share_of_atoms": 0.5, "formation_energy_eV_per_atom": -0.542, "structure_is_from": "the Materials Project"}], "energy_above_that_mixture_meV_per_atom": 67}, "notes_on_the_results": {"notes": ["The lowest orders that were compared lie within 1 meV per magnetic atom of each other, so in this method the crystal would order only below about 10 K, if at all, unless other pairs of spins couple more strongly.", "Through its 4 Br, Hg shares corners with 4 Fe. Through its 4 Br, Fe shares corners with 4 Hg.", "The magnetic order is undecided, since the lowest states are too close to rank with confidence.", "Occupations of the d shells' natural orbitals, out of 1 for each spin, with U = 2.5 eV on Fe: Fe, majority 1.00 × 4, 0.99 and minority 0.98, 0.10, 0.09, 0.07, 0.05.", "The electrons with a U may settle in several states, and this is the lowest that a search found in this cell.", "The band gap is indirect, from A to Γ. The least direct gap lies at M."]}, "run_times": {"relaxation_and_ground_state": ["The learned potential PET-OMat, first guess at the structure, which DFT may not use (12 atoms): 9 s on 4 vCPUs (Intel Xeon).", "r²SCAN+U+rVV10 single point, 12 runs (spin-polarised): from 11 s (12 atoms, 16 k-points, light settings) to 45 s (12 atoms, 100 k-points) on 4 vCPUs, summing to 4.4 min.", "r²SCAN+U+rVV10 single point, 9 runs (spin-polarised): from 12 s (12 atoms, 75 k-points, light settings) to 59 s (48 atoms, 32 k-points) on 16 vCPUs (Intel Xeon), summing to 3.5 min.", "r²SCAN+U+rVV10 search for the lowest filling of the orbitals, 2 runs (12 atoms, 8 k-points, spin-polarised, light settings): 22 s to 2.0 min each on 4 vCPUs (AMD EPYC).", "r²SCAN+U+rVV10 relaxation, 2 runs (12 atoms, 32 k-points, spin-polarised): 14 s (2 steps) and 21 s (7 steps) on 16 vCPUs (Intel Xeon).", "r²SCAN+U+rVV10 single point (12 atoms, 16 k-points, light settings): 20 s on 4 vCPUs (Intel Xeon).", "r²SCAN+U+rVV10 single point with band energies, 3 runs (12 atoms, spin-polarised): from 12 s (16 k-points, bands at 15 k-points) to 41 s (128 k-points, bands at 66 k-points) on 16 vCPUs (Intel Xeon), summing to 76 s.", "r²SCAN+U+rVV10+SOC single point with band energies (12 atoms, 16 k-points, bands at 15 k-points): 17 s on 16 vCPUs (Intel Xeon).", "Together these used 2.0 vCPU-hours."]}}